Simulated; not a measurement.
{"formula": "Cd2GeAs4", "space_group": "Pnma", "property": "phonon spectrum", "method": {"name": "harmonic phonons by finite displacements in r²SCAN", "program": "The DFT code for the forces and phonopy 4.13 for the interpolation, with our own scripts for the force constants and sums", "known_error": "In our tests of r²SCAN on insulators without moments, the highest optical frequency at Γ, without any longitudinal shift, was typically 1.3% from the measured one (91 crystals) and the entropy at 298 K 1.2% (62), with nine in ten within about 6 and 4%, but one soft polar mode was 30% too low."}, "notes": ["The force constants are from frozen waves at 8 distinct wavevectors, on a superlattice that is at least 14 Å across.", "The LO–TO splitting is from Born charges and ε∞ found by perturbation theory with r²SCAN.", "The sums over the modes are given whether or not the crystal survives to each temperature, and leave out anharmonicity and thermal expansion.", "An instability between the calculated wavevectors could be missed, as could a weak one to a uniform strain.", "The Debye temperature is that of a Debye spectrum with the same mean frequency, and can lie far from the usual one, which rests on the sound waves.", "The dispersion's lines are in the reciprocal axes of the conventional cell, and run from Γ up to the wave that doubles the primitive cell. A point with * is interpolated, which is least sure for the lowest branches, and can make a real mode imaginary. At ζ = 0 the longitudinal modes have their shift for that direction.", "Wavevectors q are in the reciprocal axes of the conventional cell."], "caution": "The crystal's structure or ground state is in some doubt; see the notes after the results.", "values": {"has_imaginary_modes": false, "highest_frequency_cm-1": 285, "optical_frequencies_at_gamma_cm-1": [32, 40, 42, 44, 45, 45, 45, 45, 50, 52, 60, 60, 60, 69, 69, 70, 73, 74, 75, 77, 84, 84, 85, 86, 89, 89, 95, 97, 99, 100, 105, 114, 118, 121, 121, 130, 136, 137, 139, 140, 144, 164, 166, 169, 174, 177, 177, 181, 191, 191, 191, 191, 192, 197, 198, 200, 201, 202, 202, 203, 208, 241, 242, 243, 243, 246, 247, 248, 248, 248, 249, 249, 250, 255, 256, 260, 262, 279, 279, 280, 285], "frequencies_at_zone_boundary_cm-1": {"q = (0, 0, 1/2)": [23, 23, 26, 26, 43, 43, 46, 46, 50, 50, 50, 50, 56, 56, 60, 60, 65, 65, 69, 69, 72, 72, 73, 73, 80, 80, 88, 88, 90, 90, 100, 100, 108, 108, 116, 116, 130, 130, 132, 132, 136, 136, 138, 138, 171, 171, 172, 172, 173, 173, 184, 184, 191, 191, 192, 192, 197, 197, 200, 200, 206, 206, 207, 207, 241, 241, 243, 243, 247, 247, 248, 248, 249, 249, 250, 250, 255, 255, 261, 261, 280, 280, 282, 282], "q = (1/2, 0, 0)": [32, 32, 33, 33, 45, 45, 45, 45, 48, 48, 50, 50, 52, 52, 59, 59, 64, 64, 70, 70, 74, 74, 74, 74, 81, 81, 88, 88, 91, 91, 101, 101, 110, 110, 122, 122, 126, 126, 133, 133, 134, 134, 150, 150, 165, 165, 168, 168, 174, 174, 184, 184, 192, 192, 196, 196, 197, 197, 201, 201, 202, 202, 203, 203, 241, 241, 243, 243, 247, 247, 248, 248, 248, 248, 249, 249, 256, 256, 261, 261, 279, 279, 285, 285], "q = (0, 1/2, 0)": [34, 34, 44, 44, 45, 45, 52, 52, 53, 53, 57, 57, 58, 58, 59, 59, 65, 65, 71, 71, 74, 74, 80, 80, 94, 94, 95, 95, 95, 95, 107, 107, 108, 108, 110, 110, 128, 128, 130, 130, 134, 134, 137, 137, 170, 170, 171, 171, 177, 177, 182, 182, 187, 187, 189, 189, 196, 196, 197, 197, 200, 200, 205, 205, 244, 244, 245, 245, 247, 247, 248, 248, 249, 249, 250, 250, 253, 253, 256, 256, 269, 269, 269, 269], "q = (0, 1/2, 1/2)": [36, 36, 40, 40, 40, 40, 45, 45, 50, 50, 52, 52, 59, 59, 64, 64, 68, 68, 74, 74, 80, 80, 83, 83, 91, 91, 93, 93, 102, 102, 104, 104, 107, 107, 110, 110, 125, 125, 128, 128, 138, 138, 140, 140, 166, 166, 168, 168, 179, 179, 186, 186, 188, 188, 189, 189, 194, 194, 196, 196, 202, 202, 205, 205, 244, 244, 244, 244, 247, 247, 248, 248, 249, 249, 250, 250, 253, 253, 256, 256, 269, 269, 269, 269], "q = (1/2, 0, 1/2)": [39, 39, 39, 39, 40, 40, 44, 44, 46, 46, 53, 53, 55, 55, 61, 61, 64, 64, 65, 65, 73, 73, 77, 77, 80, 80, 88, 88, 90, 90, 92, 92, 110, 110, 119, 119, 134, 134, 134, 134, 134, 134, 150, 150, 165, 165, 170, 170, 173, 173, 186, 186, 192, 192, 192, 192, 195, 195, 200, 200, 203, 203, 205, 205, 241, 241, 243, 243, 247, 247, 248, 248, 248, 248, 249, 249, 256, 256, 261, 261, 280, 280, 284, 284], "q = (1/2, 1/2, 0)": [41, 41, 41, 41, 48, 48, 48, 48, 54, 54, 54, 54, 60, 60, 60, 60, 70, 70, 70, 70, 76, 76, 76, 76, 93, 93, 93, 93, 103, 103, 103, 103, 114, 114, 114, 114, 126, 126, 126, 126, 140, 140, 140, 140, 168, 168, 168, 168, 177, 177, 177, 177, 190, 190, 190, 190, 197, 197, 197, 197, 201, 201, 201, 201, 244, 244, 244, 244, 247, 247, 247, 247, 250, 250, 250, 250, 254, 254, 254, 254, 269, 269, 269, 269], "q = (1/2, 1/2, 1/2)": [42, 42, 42, 42, 44, 44, 44, 44, 52, 52, 52, 52, 57, 57, 57, 57, 70, 70, 70, 70, 81, 81, 81, 81, 93, 93, 93, 93, 103, 103, 103, 103, 116, 116, 116, 116, 125, 125, 125, 125, 140, 140, 140, 140, 168, 168, 168, 168, 177, 177, 177, 177, 190, 190, 190, 190, 196, 196, 196, 196, 202, 202, 202, 202, 244, 244, 244, 244, 247, 247, 247, 247, 250, 250, 250, 250, 254, 254, 254, 254, 269, 269, 269, 269]}, "dispersion_cm-1": {"(ζ, 0, 0)": {"ζ = 0": [0, 0, 0, 32, 40, 42, 44, 45, 45, 45, 45, 50, 52, 60, 60, 60, 69, 70, 70, 73, 74, 75, 77, 84, 84, 85, 86, 89, 89, 95, 97, 99, 101, 105, 118, 119, 121, 123, 131, 136, 137, 139, 140, 144, 164, 166, 169, 174, 177, 177, 181, 191, 191, 191, 191, 192, 197, 198, 200, 201, 202, 202, 208, 210, 241, 242, 243, 243, 246, 247, 248, 248, 248, 249, 249, 250, 255, 257, 260, 262, 279, 279, 284, 285], "ζ = 1/4*": [19, 20, 34, 37, 38, 43, 44, 44, 46, 46, 47, 47, 53, 55, 56, 61, 64, 65, 70, 72, 73, 73, 76, 80, 83, 85, 88, 89, 91, 94, 98, 101, 105, 108, 119, 120, 124, 125, 129, 136, 137, 141, 143, 144, 165, 166, 166, 170, 175, 178, 180, 190, 191, 192, 193, 194, 195, 199, 199, 201, 202, 203, 206, 207, 241, 242, 243, 243, 246, 247, 248, 248, 248, 249, 249, 249, 255, 256, 260, 262, 279, 280, 285, 285], "ζ = 1/2": [32, 32, 33, 33, 45, 45, 45, 45, 48, 48, 50, 50, 52, 52, 59, 59, 64, 64, 70, 70, 74, 74, 74, 74, 81, 81, 88, 88, 91, 91, 101, 101, 110, 110, 122, 122, 126, 126, 133, 133, 134, 134, 150, 150, 165, 165, 168, 168, 174, 174, 184, 184, 192, 192, 196, 196, 197, 197, 201, 201, 202, 202, 203, 203, 241, 241, 243, 243, 247, 247, 248, 248, 248, 248, 249, 249, 256, 256, 261, 261, 279, 279, 285, 285]}, "(0, ζ, 0)": {"ζ = 0": [0, 0, 0, 32, 40, 42, 44, 45, 45, 45, 46, 50, 52, 60, 60, 63, 69, 69, 70, 73, 74, 75, 77, 84, 84, 85, 86, 89, 89, 95, 97, 99, 101, 105, 114, 118, 121, 121, 131, 137, 139, 139, 140, 144, 164, 166, 174, 174, 177, 177, 181, 191, 191, 191, 191, 192, 197, 198, 200, 201, 202, 202, 203, 208, 241, 242, 243, 243, 246, 247, 248, 248, 248, 249, 249, 253, 255, 256, 260, 262, 279, 279, 280, 285], "ζ = 1/4*": [19, 23, 39, 42, 43, 44, 45, 46, 48, 49, 52, 53, 57, 58, 61, 66, 68, 68, 72, 72, 75, 75, 78, 80, 81, 87, 89, 92, 94, 97, 100, 102, 103, 107, 113, 117, 117, 127, 129, 133, 138, 138, 141, 141, 166, 166, 175, 176, 177, 178, 178, 186, 188, 189, 190, 193, 195, 197, 199, 199, 201, 202, 204, 207, 240, 241, 243, 244, 247, 248, 248, 248, 248, 249, 250, 253, 253, 255, 259, 259, 273, 273, 275, 278], "ζ = 1/2": [34, 34, 44, 44, 45, 45, 52, 52, 53, 53, 57, 57, 58, 58, 59, 59, 65, 65, 71, 71, 74, 74, 80, 80, 94, 94, 95, 95, 95, 95, 107, 107, 108, 108, 110, 110, 128, 128, 130, 130, 134, 134, 137, 137, 170, 170, 171, 171, 177, 177, 182, 182, 187, 187, 189, 189, 196, 196, 197, 197, 200, 200, 205, 205, 244, 244, 245, 245, 247, 247, 248, 248, 249, 249, 250, 250, 253, 253, 256, 256, 269, 269, 269, 269]}, "(0, 0, ζ)": {"ζ = 0": [0, 0, 0, 32, 40, 42, 44, 45, 45, 45, 45, 50, 52, 60, 60, 60, 69, 69, 70, 73, 74, 76, 77, 84, 84, 85, 86, 89, 89, 95, 99, 100, 101, 105, 114, 118, 121, 121, 131, 136, 137, 139, 142, 144, 165, 166, 169, 174, 177, 177, 181, 191, 191, 191, 191, 192, 197, 198, 200, 202, 202, 203, 208, 209, 241, 242, 243, 243, 246, 247, 248, 248, 249, 249, 250, 250, 255, 256, 260, 262, 279, 280, 280, 285], "ζ = 1/4*": [12, 13, 25, 30, 37, 41, 44, 45, 46, 46, 48, 54, 55, 56, 59, 64, 67, 68, 69, 73, 73, 75, 76, 76, 80, 82, 88, 89, 90, 90, 100, 100, 103, 109, 115, 118, 123, 124, 133, 135, 136, 138, 139, 142, 167, 168, 169, 173, 176, 178, 179, 189, 191, 191, 192, 192, 195, 198, 201, 201, 204, 204, 208, 208, 241, 242, 243, 243, 246, 247, 247, 248, 249, 249, 249, 250, 255, 256, 260, 261, 279, 280, 280, 284], "ζ = 1/2": [23, 23, 26, 26, 43, 43, 46, 46, 50, 50, 50, 50, 56, 56, 60, 60, 65, 65, 69, 69, 72, 72, 73, 73, 80, 80, 88, 88, 90, 90, 100, 100, 108, 108, 116, 116, 130, 130, 132, 132, 136, 136, 138, 138, 171, 171, 172, 172, 173, 173, 184, 184, 191, 191, 192, 192, 197, 197, 200, 200, 206, 206, 207, 207, 241, 241, 243, 243, 247, 247, 248, 248, 249, 249, 250, 250, 255, 255, 261, 261, 280, 280, 282, 282]}}, "density_of_states": {"bin_width_cm-1": 20, "percent_of_modes": [0, 4, 13, 11, 9, 6, 7, 2, 7, 11, 5, 0, 18, 5, 1]}, "mean_frequency_cm-1": 148, "mean_frequency_by_element_cm-1": {"Cd": 91, "Ge": 188, "As": 167}, "debye_temperature_of_the_mean_frequency_K": 284, "widest_gap_cm-1": 30, "branch_groups": [{"branches": 44, "range_cm-1": [0, 150], "kinetic_energy_percent": {"Cd": 47, "As": 42, "Ge": 11}}, {"branches": 20, "range_cm-1": [164, 210], "kinetic_energy_percent": {"As": 83, "Cd": 16}}, {"branches": 16, "range_cm-1": [240, 262], "kinetic_energy_percent": {"As": 70, "Ge": 29}}, {"branches": 4, "range_cm-1": [269, 285], "kinetic_energy_percent": {"Ge": 53, "As": 47}}], "zero_point_energy_meV_per_atom": 27.6, "vibrational_free_energy_meV_per_atom": {"50 K": 26, "100 K": 21, "200 K": -3, "298 K": -37, "600 K": -186, "1000 K": -444}, "vibrational_entropy_J_per_K_mol_atoms": {"50 K": 6.1, "100 K": 15.3, "200 K": 29.1, "298 K": 38.3, "600 K": 55.3, "1000 K": 67.9}, "isochoric_heat_capacity_J_per_K_mol_atoms": {"50 K": 9.4, "100 K": 17.0, "200 K": 22.3, "298 K": 23.7, "600 K": 24.6, "1000 K": 24.8}, "isochoric_specific_heat_at_298_K_J_per_g_K": 0.277, "mean_on_site_force_constant_N_per_m": {"Cd": 72, "Ge": 181, "As": 145}, "rms_displacement_along_one_axis_at_298_K_Å": {"Cd": 0.131, "Ge": 0.101, "As": 0.105}, "rms_displacement_along_one_axis_at_0_K_Å": {"Cd": 0.047, "Ge": 0.042, "As": 0.043}, "rms_displacement_by_axis_at_298_K_Å": {"Cd": {"a": 0.134, "b": 0.142, "c": 0.117}, "Ge": {"a": 0.109, "b": 0.094, "c": 0.099}, "As": {"a": 0.106, "b": 0.104, "c": 0.105}}}, "structure": {"cell": {"a": 7.292, "b": 7.466, "c": 12.738}, "sites": [["Cd", "8d", 0.0948, 0.021, 0.1298], ["Ge", "4c", 0.4184, 0.25, 0.9184], ["As", "4c", 0.0942, 0.25, 0.9622], ["As", "4c", 0.1103, 0.25, 0.4219], ["As", "8d", 0.0439, 0.5108, 0.6749]], "relaxed_in": "r²SCAN", "starting_structure": "a measured one from the Crystallography Open Database"}, "ground_state": {"method": "r²SCAN", "program": "dft", "energy_above_hull_meV_per_atom": 2, "magnetic_order": "none"}, "notes_on_the_results": {"notes": ["The optical frequencies at Γ are without the shift of the longitudinal modes, which takes none above the highest.", "The zone's boundary is listed only where a wave doubles the cell. The softest mode there has 50% of its kinetic energy on As, 37% on Cd and 12% on Ge, and moves the atoms mostly along b.", "The remaining notes are on the crystal's structure and ground state.", "In r²SCAN, a gap as narrow as this crystal's is often half the real one, or less."]}, "run_times": {"this_property": ["r²SCAN single point, 105 runs: from 64 s (28 atoms, 128 k-points) to 12 min (56 atoms, 64 k-points) on 16 vCPUs, summing to 9.1 h.", "r²SCAN DFPT permittivity and Born charges with their ground state (28 atoms, 75 k-points, 196-point k-mesh for the density and further k-points of its own for the field's response): 18 min on 16 vCPUs (AMD EPYC).", "phonopy, phonon spectrum and thermal properties from given force constants (28 atoms): 5 s on 4 vCPUs (AMD EPYC).", "phonopy, phonon density of states from given force constants (28 atoms): 3 s on 4 vCPUs (AMD EPYC).", "phonopy, phonon dispersion from given force constants (28 atoms): 2 s on 4 vCPUs (AMD EPYC).", "Together these used 151 vCPU-hours."]}}